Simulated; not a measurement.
{"formula": "Ti2RhIn", "space_group": "P4/mmm", "property": "a calculation that gave no result", "of": {"calculation": "magnetocrystalline anisotropy", "settings": {"functional": "r2SCAN", "self-consistent": false}}, "method": {"name": "magnetocrystalline anisotropy, for the crystal as relaxed in r²SCAN", "program": "dft"}, "notes": ["The remaining notes are on the crystal's structure and ground state.", "r²SCAN can give a metal moments that are too large, or that the real one lacks, and can choose the wrong order."], "structure": {"cell": {"a": 2.919, "c": 7.999}, "sites": [["Ti", "2g", 0, 0, 0.2141], ["Rh", "1c", 0.5, 0.5, 0], ["In", "1d", 0.5, 0.5, 0.5]], "relaxed_in": "r²SCAN", "starting_structure": "a calculated one from the Alexandria database"}, "ground_state": {"method": "r²SCAN", "program": "dft", "energy_above_hull_meV_per_atom": 49, "magnetic_order": "antiferromagnetic"}, "notes_on_the_results": {"notes": ["The anisotropy is not settled, since the spins' response to spin–orbit coupling could not be solved."]}, "run_times": {"this_calculation": ["r²SCAN single point with force-theorem magnetic anisotropy, stopped by an error (4 atoms, 845 k-points, spin-polarised): 17 s on 16 vCPUs (Intel Xeon)."]}}